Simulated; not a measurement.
{"material": "amorphous Si₆₅Al₂₂Y₁₃ oxynitride with 48% N", "family": "silicate glasses and oxynitrides", "design": {"base": "Si", "second": "Al", "second_percent": 22, "third": "Y", "third_percent": 13, "fourth": null, "fourth_percent": 0, "nitrogen": 48}, "nominal_atomic_percent": {"Al": 8.9, "N": 28.58, "O": 30.96, "Si": 26.3, "Y": 5.26}, "method": "One cell of this glass, which learned potentials quenched from the melt and DFT then relaxed. One cell's values scatter about the glass's. Springs kept the hot anions from pairing. So fast a quench leaves more disorder than a real glass has, and the composition may really crystallise or unmix. VASP then calculated the cells in r²SCAN+rVV10 at one k-point, without spin. A cell counts as relaxed if no force is over 0.15 eV/Å. A learned potential proposes how the ions follow a strain or a field, and directions in which it slides are pinned. That can leave one cell's modulus a fifth too high. The moduli are Voigt's averages, an upper bound. Neighbours are counted within 1.32 times the cation's usual distance to its three nearest anions, and their means are over the cations. The mean bond length averages each kind of bond's median. The formation energy is from the elements' crystals and molecules, whose runs had their own cutoff and k-meshes, with no correction. The electrons' responses are plain r²SCAN's. The spectrum is of independent electrons on a finer mesh, with the empty bands raised by HSE06's shift. Tauc's line is fitted where α is 30,000 to 200,000 per cm, and no gap is given where it ends well below the cells' lowest transitions. The index is at 633 nm, from ε∞ in a finite field, with that spectrum's dispersion.", "check_against_measurements": {"summary": "Against measurements on dense films and bulk glasses of oxides and oxynitrides, this method's mean error, and its root-mean-square error in a change, were: density 1% low and 5% (45 cases); Young's modulus 18% low and 21% (29 cases); index 1% high and 3% (34 cases); dielectric constant κ 3% low and 37% (76 cases); Tauc gap 13% low and 23% (31 cases, and 1 with no value). Over amorphous materials of all sorts, they were 1% high and 2% for 50 bond lengths, and 1% high and 13% for 53 coordination numbers. No formation energy or thermal conductivity was compared.", "properties": {"density": {"bar": "met", "least_change_taken_as_resolved": "12%"}, "Young's modulus": {"bar": "missed, with an error in a change of 21% (23% among films), against a bar of 11% and 64% for predicting no change", "least_change_taken_as_resolved": "26%"}, "refractive index": {"bar": "missed, with an error in a change of 4.1% among films, against a bar of 3.5% and 19% for predicting no change", "least_change_taken_as_resolved": "7%"}, "dielectric constant κ": {"bar": "missed, with an error in a change of 37% (45% among films), against a bar of 15% and 90% for predicting no change", "least_change_taken_as_resolved": "45%"}, "Tauc gap": {"bar": "missed, with an error in a change of 23%, against a bar of 9% and 39% for predicting no change", "least_change_taken_as_resolved": "26%"}, "mean bond length": {"bar": "missed, with an error in a change of 2.7% among films, against a bar of 2% and 22% for predicting no change", "least_change_taken_as_resolved": "4%"}, "mean coordination number": {"bar": "missed, with an error in a change of 13% (15% among films), against a bar of 10% and 69% for predicting no change", "least_change_taken_as_resolved": "17%"}}}, "atoms_in_the_cell": {"Al": 9, "N": 30, "O": 32, "Si": 28, "Y": 5}, "density_g_per_cm3": 3.247, "youngs_modulus_gpa": 163.001, "mean_coordination": 4.333, "mean_bond_length_angstrom": 1.843, "formation_energy_ev_per_atom": -2.135, "static_dielectric_constant": 8.895, "refractive_index": 1.867, "tauc_gap_ev": 4.827, "bulk_modulus_gpa": 116.205, "shear_modulus_gpa": 64.365, "electronic_dielectric_constant": 3.403, "hse06_gap_between_levels_at_gamma_ev": 4.09, "failures": [], "structure_from_the_learned_potential": {"cubic_cell_side_angstrom": 10.738, "positions_angstrom": {"Al": [[9.947, 10.482, 3.2], [3.34, 8.535, 1.626], [1.176, 8.451, 4.529], [0.629, 3.222, 4.611], [9.709, 5.351, 2.979], [10.178, 4.802, 7.374], [0.19, 10.545, 6.179], [4.786, 0.218, 10.554], [1.791, 6.275, 2.513]], "N": [[9.956, 9.314, 1.627], [6.21, 0.273, 3.216], [8.827, 1.005, 3.857], [7.588, 1.052, 8.56], [5.736, 4.583, 6.151], [8.37, 5.224, 6.925], [8.964, 7.865, 6.561], [0.96, 7.163, 5.792], [4.006, 3.829, 4.58], [3.449, 1.093, 3.98], [7.502, 8.041, 0.693], [5.035, 6.796, 4.396], [0.986, 0.08, 2.756], [10.235, 9.374, 4.703], [7.969, 2.645, 6.041], [9.557, 0.451, 7.223], [3.158, 5.334, 6.652], [0.5, 5.216, 1.717], [4.006, 2.571, 7.359], [2.034, 9.925, 5.227], [7.364, 2.847, 3.111], [5.632, 1.894, 10.448], [5.005, 9.516, 5.142], [1.722, 3.042, 3.036], [9.752, 3.856, 4.094], [8.254, 5.399, 1.898], [1.778, 8.154, 2.795], [4.529, 2.315, 2.183], [1.43, 1.558, 8.386], [10.591, 4.074, 9.017]], "O": [[10.652, 6.452, 8.033], [6.729, 3.594, 8.388], [0.47, 9.201, 7.474], [7.502, 8.862, 4.355], [3.983, 4.301, 0.87], [5.084, 8.081, 1.676], [3.354, 10.644, 7.354], [10.088, 2.726, 1.518], [6.254, 7.422, 6.76], [5.335, 9.342, 10.075], [8.184, 3.007, 10.358], [1.976, 9.283, 0.57], [8.13, 0.945, 1.204], [6.053, 5.044, 3.194], [9.915, 7.223, 10.595], [2.341, 7.733, 9.047], [10.033, 1.304, 9.984], [2.975, 6.66, 1.146], [6.361, 4.086, 0.839], [7.534, 6.848, 8.873], [9.112, 6.95, 3.865], [0.716, 4.404, 6.059], [3.722, 8.168, 6.548], [2.012, 5.62, 4.084], [9.161, 9.635, 9.714], [3.083, 5.322, 9.577], [1.422, 2.983, 0.146], [4.134, 10.446, 1.517], [7.066, 0.134, 6.0], [3.439, 0.654, 9.586], [5.174, 6.639, 10.364], [0.829, 1.431, 5.13]], "Si": [[3.528, 9.759, 6.019], [9.122, 0.282, 8.867], [3.108, 1.455, 8.115], [7.184, 4.011, 6.826], [8.994, 8.23, 4.903], [0.842, 3.496, 1.621], [8.586, 2.692, 4.372], [7.124, 4.253, 2.264], [7.563, 1.216, 2.739], [3.38, 2.787, 3.416], [5.066, 3.073, 0.805], [5.123, 7.853, 5.624], [9.093, 8.583, 0.312], [3.89, 5.718, 0.155], [5.169, 5.12, 4.587], [1.863, 0.525, 4.122], [0.921, 9.385, 1.838], [1.816, 5.686, 5.694], [6.485, 10.177, 4.692], [10.663, 7.717, 7.013], [8.026, 1.124, 6.845], [0.701, 2.664, 9.396], [5.903, 8.122, 0.224], [4.088, 3.879, 6.385], [7.774, 6.825, 7.292], [6.92, 2.351, 9.415], [4.593, 0.708, 2.75], [9.136, 2.007, 0.474]], "Y": [[4.035, 6.7, 8.162], [1.88, 9.792, 9.126], [1.006, 6.081, 9.925], [6.934, 7.161, 2.836], [8.372, 5.548, 10.355]]}}, "structure_relaxed_by_dft": {"cubic_cell_side_angstrom": 10.716, "positions_angstrom": {"Al": [[9.937, 10.459, 3.202], [3.339, 8.513, 1.628], [1.18, 8.442, 4.536], [0.635, 3.238, 4.598], [9.693, 5.353, 2.953], [10.144, 4.795, 7.367], [0.205, 10.532, 6.172], [4.753, 0.217, 10.537], [1.797, 6.255, 2.516]], "N": [[9.942, 9.296, 1.628], [6.203, 0.259, 3.2], [8.808, 1.001, 3.843], [7.575, 1.047, 8.542], [5.728, 4.587, 6.142], [8.347, 5.229, 6.937], [8.945, 7.856, 6.557], [0.963, 7.154, 5.796], [4.014, 3.816, 4.57], [3.456, 1.091, 3.986], [7.484, 8.071, 0.711], [5.007, 6.788, 4.369], [0.994, 0.075, 2.757], [10.219, 9.356, 4.702], [7.953, 2.651, 6.023], [9.538, 0.454, 7.194], [3.145, 5.319, 6.643], [0.512, 5.199, 1.704], [4.019, 2.575, 7.373], [2.02, 9.927, 5.242], [7.365, 2.838, 3.059], [5.606, 1.886, 10.425], [4.983, 9.505, 5.12], [1.727, 3.019, 3.02], [9.734, 3.856, 4.066], [8.256, 5.395, 1.844], [1.781, 8.129, 2.808], [4.532, 2.299, 2.178], [1.412, 1.561, 8.336], [10.534, 4.062, 9.013]], "O": [[10.624, 6.437, 8.036], [6.718, 3.6, 8.386], [0.468, 9.187, 7.473], [7.486, 8.841, 4.352], [3.952, 4.294, 0.907], [5.072, 8.054, 1.67], [3.364, 10.633, 7.357], [10.084, 2.701, 1.501], [6.235, 7.41, 6.74], [5.294, 9.321, 10.044], [8.158, 2.981, 10.347], [1.971, 9.243, 0.571], [8.117, 0.91, 1.183], [6.086, 5.038, 3.201], [9.894, 7.196, 10.574], [2.339, 7.715, 9.033], [10.021, 1.297, 9.946], [2.963, 6.647, 1.141], [6.326, 4.104, 0.81], [7.5, 6.871, 8.873], [9.094, 6.931, 3.862], [0.703, 4.393, 6.067], [3.707, 8.16, 6.538], [1.985, 5.573, 4.081], [9.169, 9.607, 9.691], [3.091, 5.293, 9.555], [1.427, 2.975, 0.128], [4.108, 10.412, 1.525], [7.038, 0.136, 5.995], [3.396, 0.666, 9.592], [5.173, 6.622, 10.344], [0.827, 1.453, 5.117]], "Si": [[3.521, 9.758, 6.016], [9.106, 0.269, 8.833], [3.096, 1.459, 8.11], [7.17, 4.012, 6.819], [8.98, 8.217, 4.899], [0.85, 3.485, 1.61], [8.567, 2.691, 4.345], [7.123, 4.253, 2.224], [7.55, 1.201, 2.715], [3.383, 2.778, 3.406], [5.043, 3.069, 0.798], [5.104, 7.843, 5.604], [9.079, 8.558, 0.316], [3.887, 5.702, 0.162], [5.167, 5.115, 4.569], [1.862, 0.54, 4.119], [0.924, 9.359, 1.842], [1.803, 5.674, 5.696], [6.47, 10.158, 4.682], [10.64, 7.701, 7.016], [8.009, 1.127, 6.825], [0.688, 2.654, 9.362], [5.896, 8.109, 0.215], [4.083, 3.871, 6.379], [7.75, 6.831, 7.291], [6.893, 2.337, 9.397], [4.588, 0.696, 2.751], [9.124, 1.98, 0.469]], "Y": [[4.022, 6.687, 8.145], [1.854, 9.769, 9.127], [1.005, 6.052, 9.924], [6.925, 7.159, 2.819], [8.361, 5.475, 10.262]]}}, "run_times": ["melt and quench on the learned potential PET-MAD-S 1.6 (with VASP's single points, to correct its pressure), 6 runs (99 to 104 atoms): 5,403 to 7,793 s each on 4 vCPUs (AMD EPYC).", "r²SCAN+rVV10 relaxation in VASP, 6 runs (99 to 104 atoms): 174 to 366 s each on 16 vCPUs (AMD EPYC, Intel Xeon).", "r²SCAN response to a field in VASP, 4 runs (99 to 104 atoms): 520 to 1,455 s each on 16 vCPUs (AMD EPYC, Intel Xeon).", "r²SCAN+rVV10 force constants in VASP, 4 runs (99 to 104 atoms): 359 to 580 s each on 16 vCPUs (AMD EPYC, Intel Xeon).", "r²SCAN+rVV10 elastic constants in VASP, 6 runs (99 to 104 atoms): 588 to 870 s each on 16 vCPUs (AMD EPYC, Intel Xeon).", "HSE06 levels in VASP, 4 runs (99 to 104 atoms): 107 to 165 s each on 16 vCPUs (AMD EPYC, Intel Xeon).", "r²SCAN optical spectrum in VASP, 4 runs (99 to 104 atoms): 422 to 810 s each on 16 vCPUs (AMD EPYC, Intel Xeon)."]}